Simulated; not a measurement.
{"formula": "EuAgTiO4", "space_group": "Pbcm", "property": "magnetic ground state among collinear orders", "method": {"name": "r²SCAN", "program": "dft", "known_error": "On compounds whose moments are Eu's in our tests, it told rightly whether a magnet has a net moment or is an antiferromagnet in 40 of 65, gave a net moment to 25 of the 51 antiferromagnets, and gave moments to all 6 that have no magnetic order. Its competing phases and elements may have used any of our builds. Put on one zero, their energies agreed within 0.13 meV per atom in nine of ten, but about one magnetic run in fifty ended in another state."}, "notes": ["The moments are spins alone, and a site's is that within a sphere whose radius is about 0.4 of its atom's shortest bond.", "A label such as O1 counts that element's sites, in the structure's order.", "The polarisation is averaged over about 0.1 eV.", "r²SCAN can make the volume of a compound of divalent Eu 5% too small. It also binds trivalent Eu too weakly, by about 0.6 eV for each Eu atom beyond its usual error, in our test against measurement.", "r²SCAN can choose the wrong magnetic order in a metal."], "caution": "Some of these results are doubtful; see the notes after them.", "structure": {"cell": {"a": 12.95, "b": 5.312, "c": 5.226}, "sites": [["Ag", "4d", 0.0774, -0.0051, 0.25], ["Eu", "4d", 0.3944, -0.0197, 0.25], ["Ti", "4d", 0.2361, 0.4917, 0.25], ["O", "4c", 0.2837, 0.25, 0], ["O", "4c", 0.7372, 0.25, 0], ["O", "4d", 0.1, 0.4618, 0.25], ["O", "4d", 0.4323, 0.5499, 0.25]], "relaxed_in": "r²SCAN", "starting_structure": "a measured one from the Crystallography Open Database"}, "values": {"magnetic_order": "ferromagnetic", "kind_of_order_is_decided_in_this_method": false, "net_moment_μB_per_formula_unit": 6.0, "magnetisation_T": 0.78, "site_moments_μB": {"Eu": 5.95, "O1": -0.04, "O2": -0.05, "O4": -0.08}, "spin_polarisation_at_fermi_level_percent": 100, "whole_band_gap_of_the_insulating_spin_eV": 2.0, "list_of_orders": [{"order": "parallel spins", "energy_meV_per_magnetic_atom": 0}, {"order": "spins opposed in none of the Eu–Eu pairs at 3.58 Å, none at 3.79 Å and all at 10.54 Å", "energy_meV_per_magnetic_atom": 0.0}, {"order": "spins opposed in none of the Eu–Eu pairs at 3.58 Å, half at 3.79 Å and half at 10.54 Å", "energy_meV_per_magnetic_atom": 5.9}, {"order": "spins opposed in none of the Eu–Eu pairs at 3.58 Å, all at 3.79 Å and all at 10.54 Å", "energy_meV_per_magnetic_atom": 6.1}]}, "ground_state": {"method": "r²SCAN", "program": "dft", "energy_above_hull_meV_per_atom": 92}, "notes_on_the_results": {"notes": ["By their coarse meshes of k-points, the list's energies can be several meV off.", "Started from a learned potential's guess instead, DFT relaxes the crystal into another form, with space group Pbcm and 13.61 Å³ per atom, which is 7 meV per atom lower, and which the energy above the hull doesn't count. That form is ferromagnetic, with moments of up to 5.95 μB within atomic spheres.", "Its Eu has a moment of about 6 μB, which marks it as trivalent, or nearly so. The real trivalent ion has no moment in its ground state, since its orbital moment, which is left out here, cancels its spin. r²SCAN also puts its one empty majority-spin 4f level at or just above the Fermi level, which closes any real gap or makes it far too narrow.", "The magnetic order is undecided, since the lowest states are too close to rank with confidence. One of them has opposed spins and no net moment, and the values are for another. The pairs that O bridges at over 140° are Eu–O–Eu at 5.23 Å (158°).", "This is the lowest state found from 16 collinear starts. The list's distances and energies, per Eu, are from rougher runs with fewer k-points, on the structure relaxed from parallel spins. With the full k-points, and relaxed only where that promised a gain, the best other state lies within 0.1 meV per Eu of it. The list leaves out further states, from +8.7 up.", "It is a half-metal, with its gap in the minority spin. r²SCAN puts europium's filled 4f states too high, which often closes a gap, and then makes its magnetic order and spin polarisation unreliable. In that functional the crystal's electrons nearly fill whole bands, so the real one may well be a semiconductor."]}}